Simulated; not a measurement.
{"formula": "Na2Pb3S4", "space_group": "C2/m", "property": "electric field gradients and quadrupole couplings", "method": {"name": "r²SCAN+rVV10", "program": "dft", "known_error": "In our tests on 74 crystals, 83 quadrupole couplings of various elements lay typically 10% from the measured ones, and within 25% four times in five, though small ones can be far off."}, "notes": ["The gradients are for atoms at rest. Vzz is the tensor's principal value of largest size. A coupling is the size of eQVzz/h, for the isotope's tabulated quadrupole moment Q (Stone, IAEA, INDC(NDS)-0833, 2021). A site's number counts its element's sites in the structure's order.", "Spin–orbit coupling is left out, which can move the gradients at and beside Pb. In our tests it moved some heavy elements' by next to nothing, and Bi's in Bi₂Se₃ by over half.", "We haven't compared a gradient at Pb1 and Pb2 with measurement, so the known error doesn't cover it.", "The remaining notes are on the crystal's structure and ground state.", "Without spin–orbit coupling, the gap in r²SCAN+rVV10 of a compound of Pb, Bi or Po can be far wider than the real one, as it is in PbTe and Bi₂Te₃.", "With spin–orbit coupling a gap in r²SCAN+rVV10 is usually too narrow, so it needn't be nearer the real one than the gap without."], "caution": "Some of these results are doubtful; see the notes after them.", "values": {"sites": {"Na": {"Vzz_1e21_V_per_m2": -0.8, "asymmetry": 0.17, "Vzz_axis": "towards a neighbouring S", "isotope": "23Na", "quadrupole_coupling_size_MHz": 2.02, "highest_NQR_line_MHz": 1.01}, "Pb1": {"Vzz_1e21_V_per_m2": -4.65, "asymmetry": 0.35}, "Pb2": {"Vzz_1e21_V_per_m2": -16.0, "asymmetry": 0.02}, "S1": {"Vzz_1e21_V_per_m2": -0.79, "asymmetry": 0.98, "isotope": "33S", "quadrupole_coupling_size_MHz": 1.32, "highest_NQR_line_MHz": 0.759}, "S2": {"Vzz_1e21_V_per_m2": 2.66, "asymmetry": 0.26, "isotope": "33S", "quadrupole_coupling_size_MHz": 4.47, "highest_NQR_line_MHz": 2.26}}}, "structure": {"cell": {"a": 13.83, "b": 4.224, "c": 10.797, "beta": 129.23}, "sites": [["Na", "4i", 0.3655, 0, 0.6401], ["Pb", "2a", 0, 0, 0], ["Pb", "4i", 0.175, 0, 0.7804], ["S", "4i", 0.245, 0, 0.3205], ["S", "4i", 0.395, 0, 0.0795]], "relaxed_in": "r²SCAN+rVV10", "starting_structure": "a calculated one from the Alexandria database"}, "ground_state": {"method": "r²SCAN+rVV10", "program": "dft", "energy_above_hull_meV_per_atom": 40, "magnetic_order": "none"}, "notes_on_the_results": {"notes": ["Where the asymmetry is near 1, Vzz's sign and axis say little."]}, "run_times": {"this_property": ["r²SCAN+rVV10 single point with electric field gradients (9 atoms, 180 k-points): 14 s on 16 vCPUs (Intel Xeon)."]}}